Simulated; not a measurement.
{"formula": "K2B12H12", "space_group": "Fm-3", "property": "electric field gradients and quadrupole couplings", "method": {"name": "r²SCAN", "program": "dft", "known_error": "In our tests on 74 crystals, 83 quadrupole couplings of various elements lay typically 10% from the measured ones, and within 25% four times in five, though small ones can be far off."}, "notes": ["The gradients are for atoms at rest. Vzz is the tensor's principal value of largest size. A coupling is the size of eQVzz/h, for the isotope's tabulated quadrupole moment Q (Stone, IAEA, INDC(NDS)-0833, 2021).", "Our tests had no ²H.", "The remaining notes are on the crystal's structure and ground state.", "The gap in r²SCAN is typically 20 to 30% too narrow, by our tests."], "values": {"sites": {"K": {"Vzz_1e21_V_per_m2": 0.0}, "B": {"Vzz_1e21_V_per_m2": -0.74, "asymmetry": 0.09, "Vzz_axis": "towards a neighbouring H", "isotope": "11B", "quadrupole_coupling_size_MHz": 0.726, "highest_NQR_line_MHz": 0.363}, "H": {"Vzz_1e21_V_per_m2": 1.96, "asymmetry": 0.06, "isotope": "2H", "quadrupole_coupling_size_MHz": 0.136, "highest_NQR_line_MHz": 0.104}}}, "structure": {"cell": {"a": 10.551}, "sites": [["K", "8c", 0.25, 0.25, 0.25], ["B", "48h", 0, 0.0837, 0.1363], ["H", "48h", 0, 0.1414, 0.2339]], "relaxed_in": "r²SCAN", "starting_structure": "a measured one from the Crystallography Open Database"}, "ground_state": {"method": "r²SCAN", "program": "dft", "energy_above_hull_meV_per_atom": 0, "magnetic_order": "none"}, "notes_on_the_results": {"notes": ["Among the atoms of B, Vzz lies along 6 different directions.", "By Löwdin's projections, B's p orbital along the axis of Vzz holds 0.96 electrons, and the two across it 0.75 each on average. These counts move charge from anions to cations, so they compare only between sites with like neighbours, and to about 0.03 electron. In our tests such counts followed large changes of a gradient, but not always those of about 10%."]}, "run_times": {"this_property": ["r²SCAN single point with electric field gradients (26 atoms, 5×5×5 k-mesh): 5 s on 4 vCPUs (AMD EPYC).", "r²SCAN single point (26 atoms, 5×5×5 k-mesh): 6 s on 4 vCPUs (AMD EPYC).", "Together these used 44 vCPU-seconds."]}}